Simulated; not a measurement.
{"material": "amorphous Hf₀.₆Y₀.₄O₁.₈ on SiGe₃", "family": "amorphous insulators on silicon, germanium and other cubic channels", "design": {"channel": "SiGe3", "host": "Hf", "guest": "Y", "share": 0.4, "nitrogen": 0}, "what": "one cell of amorphous Hf₀.₆Y₀.₄O₁.₈", "formula": "Hf21Y14O63", "method": "Quenched from the melt with the learned potential PET-MAD, which also gave the vibrations, and relaxed with its cell in r²SCAN (our DFT code). The gap with vibrations is from one snapshot, so its difference from the gap at rest is noisy. A gap is at Γ. It passes over one filled level for every 20 anions, and up to as many empty ones that are spread over fewer than ten atoms. The optical permittivity is from r²SCAN in VASP.", "check_against_measurements": {"summary": "This method failed its check, against internal photoemission from one group on 12 channels and photoemission from seven groups on silicon. Between channels, a change in the insulator's conduction edge over the channel's valence edge was 0.68 eV off (root mean square), where 0.5 was allowed and predicting no change gives 0.70. A change of insulator was 0.69 eV off for electrons, against 0.64, and 0.87 for holes, against 0.92. Without silica, both were about twice as far off as predicting no change. Against internal photoemission, the conduction edges of insulators other than silica lay 0.5 eV too low on silicon, on average, and 0.5 eV too high on germanium. Barriers for holes were 0.7 eV too high on average, and Al₂O₃'s and HfO₂'s on silicon 0.9 to 2.3 eV too high. Nine of the alloy channels weren't compared, SiGe among them. The channel's gap, which the barrier for electrons subtracts, is unchecked, as are the density, the permittivity and the bonds.", "properties": {}}, "caveats": ["By our own rule, a cell is partly crystallised if its cations' strongest Bragg peak is over half a perfect crystal's. Glassy ones have 0.15 to 0.4 of it, and some lie between.", "The hybrid's gaps of these glasses can miss those of real films by about 2 eV either way. Silica's is 9.9 eV against a measured 8.9 (Afanas'ev and Stesmans, 2000)."], "quench_ps": 13.8, "partly_crystallised": false, "density_g_cm3": 7.684, "optical_permittivity_zz": 4.083, "gap_ev": {"r2scan": 4.6, "hse06": 5.668, "dielectric_dependent_pbe0": 6.374, "dielectric_dependent_pbe0_with_vibrations": 6.262}, "cations": {"Hf": {"anions_around": 6.286, "median_bond_angstrom": 2.109}, "Y": {"anions_around": 7.143, "median_bond_angstrom": 2.308}}, "largest_force_left_ev_angstrom": 0.032, "structure_from_learned_potential": {"lattice_angstrom": [[10.925, 0.0, 0.0], [0.0, 10.925, 0.0], [0.0, 0.0, 10.925]], "sites_fractional": [["Hf", 0.0893, 0.766, 0.4494], ["Hf", 0.638, 0.092, 0.2737], ["Hf", 0.8932, 0.6517, 0.977], ["Y", 0.4482, 0.1308, 0.5354], ["Y", 0.6485, 0.8749, 0.5038], ["O", 0.3207, 0.9892, 0.2058], ["O", 0.4909, 0.7551, 0.4455], ["Hf", 0.6302, 0.6357, 0.8672], ["O", 0.6642, 0.4711, 0.53], ["O", 0.1788, 0.4807, 0.555], ["O", 0.6092, 0.937, 0.1498], ["O", 0.7198, 0.6951, 0.4967], ["O", 0.5414, 0.7326, 0.7385], ["Hf", 0.3649, 0.8847, 0.3539], ["O", 0.1164, 0.9005, 0.0128], ["O", 0.9488, 0.7201, 0.3438], ["O", 0.7512, 0.977, 0.3676], ["O", 0.9501, 0.4515, 0.7138], ["Y", 0.119, 0.5561, 0.7316], ["O", 0.4584, 0.9181, 0.625], ["Y", 0.1003, 0.4313, 0.0961], ["O", 0.2601, 0.7944, 0.5145], ["Hf", 0.862, 0.5705, 0.2811], ["O", 0.0781, 0.1918, 0.4458], ["Y", 0.177, 0.1001, 0.2886], ["O", 0.8001, 0.2113, 0.3063], ["Y", 0.0896, 0.3878, 0.3995], ["Hf", 0.7392, 0.976, 0.0103], ["O", 0.481, 0.2079, 0.1843], ["O", 0.0046, 0.7039, 0.6054], ["O", 0.3067, 0.4321, 0.7688], ["O", 0.894, 0.4628, 0.9792], ["O", 0.3436, 0.311, 0.424], ["O", 0.2041, 0.7603, 0.2837], ["O", 0.7131, 0.446, 0.2879], ["Y", 0.8103, 0.3121, 0.1317], ["Hf", 0.5858, 0.5901, 0.4057], ["O", 0.5975, 0.0622, 0.9161], ["O", 0.5874, 0.1094, 0.6945], ["O", 0.4859, 0.6528, 0.9971], ["Hf", 0.0427, 0.0768, 0.9872], ["O", 0.2455, 0.6571, 0.0162], ["O", 0.0601, 0.9342, 0.3951], ["O", 0.4147, 0.2348, 0.896], ["Hf", 0.5658, 0.2706, 0.8019], ["Hf", 0.3681, 0.536, 0.9186], ["Y", 0.8289, 0.5733, 0.6048], ["Hf", 0.2197, 0.8179, 0.8882], ["O", 0.5458, 0.4685, 0.8521], ["O", 0.944, 0.0007, 0.6103], ["Hf", 0.3094, 0.6304, 0.1921], ["O", 0.8242, 0.2194, 0.5538], ["O", 0.6382, 0.8275, 0.9356], ["O", 0.4973, 0.3138, 0.6428], ["O", 0.0528, 0.1878, 0.7964], ["O", 0.9092, 0.4849, 0.4423], ["Y", 0.0208, 0.8387, 0.1827], ["Y", 0.4096, 0.0715, 0.0356], ["O", 0.1376, 0.9119, 0.7532], ["O", 0.9708, 0.2465, 0.0244], ["O", 0.3325, 0.4436, 0.0721], ["O", 0.7171, 0.6201, 0.0327], ["O", 0.9563, 0.4096, 0.2301], ["O", 0.7323, 0.1294, 0.1075], ["Hf", 0.3498, 0.4079, 0.5824], ["Y", 0.9372, 0.8444, 0.7424], ["Hf", 0.7298, 0.3256, 0.4399], ["O", 0.985, 0.6269, 0.133], ["O", 0.2844, 0.0317, 0.4539], ["O", 0.1965, 0.5096, 0.2695], ["O", 0.8016, 0.6621, 0.7978], ["O", 0.7245, 0.9109, 0.6985], ["O", 0.203, 0.2816, 0.2145], ["O", 0.7587, 0.2735, 0.8285], ["O", 0.4379, 0.7643, 0.2141], ["O", 0.1229, 0.4052, 0.8927], ["O", 0.2751, 0.2025, 0.6625], ["Hf", 0.5511, 0.9287, 0.7883], ["Hf", 0.5985, 0.7514, 0.1229], ["Hf", 0.9377, 0.3356, 0.8511], ["Y", 0.9094, 0.0808, 0.4206], ["O", 0.3808, 0.9156, 0.8922], ["O", 0.8539, 0.8281, 0.061], ["O", 0.0153, 0.0464, 0.1712], ["O", 0.5887, 0.2168, 0.4133], ["O", 0.4368, 0.5619, 0.5496], ["O", 0.687, 0.6782, 0.2651], ["Hf", 0.2352, 0.2594, 0.8329], ["Hf", 0.3756, 0.3476, 0.2417], ["O", 0.5143, 0.9923, 0.3851], ["Hf", 0.3991, 0.7324, 0.6171], ["O", 0.2934, 0.6751, 0.7731], ["Y", 0.7971, 0.1033, 0.7119], ["Y", 0.1427, 0.0593, 0.606], ["O", 0.217, 0.137, 0.9755], ["O", 0.8859, 0.0132, 0.8899], ["O", 0.039, 0.7041, 0.865], ["O", 0.4496, 0.5203, 0.2807]]}, "structure_after_r2scan": {"lattice_angstrom": [[10.907, 0.193, 0.047], [0.193, 10.876, 0.09], [0.047, 0.09, 10.936]], "sites_fractional": [["Hf", 0.0941, 0.7595, 0.4506], ["Hf", 0.6346, 0.0958, 0.2717], ["Hf", 0.8914, 0.6528, 0.9799], ["Y", 0.4429, 0.1333, 0.5344], ["Y", 0.6511, 0.8745, 0.5009], ["O", 0.3195, 0.9874, 0.2027], ["O", 0.492, 0.7596, 0.4469], ["Hf", 0.6302, 0.6344, 0.8678], ["O", 0.6642, 0.4724, 0.5335], ["O", 0.1779, 0.4948, 0.5521], ["O", 0.6008, 0.9439, 0.1442], ["O", 0.7242, 0.6923, 0.4889], ["O", 0.5455, 0.7353, 0.7359], ["Hf", 0.3665, 0.8866, 0.3536], ["O", 0.1167, 0.8954, 0.0167], ["O", 0.9538, 0.7167, 0.3459], ["O", 0.7517, 0.9782, 0.3663], ["O", 0.9557, 0.4482, 0.7134], ["Y", 0.1176, 0.5575, 0.7357], ["O", 0.4565, 0.9236, 0.6248], ["Y", 0.1014, 0.4336, 0.0974], ["O", 0.2573, 0.8052, 0.5221], ["Hf", 0.8639, 0.5723, 0.286], ["O", 0.0747, 0.1894, 0.4425], ["Y", 0.171, 0.0991, 0.2818], ["O", 0.7946, 0.2123, 0.3057], ["Y", 0.0957, 0.3863, 0.4024], ["Hf", 0.7375, 0.9799, 0.0098], ["O", 0.4786, 0.2052, 0.1843], ["O", 0.0049, 0.7033, 0.6076], ["O", 0.3025, 0.4329, 0.767], ["O", 0.8952, 0.4628, 0.9821], ["O", 0.335, 0.3164, 0.4282], ["O", 0.209, 0.7553, 0.2888], ["O", 0.7134, 0.4528, 0.2944], ["Y", 0.8129, 0.3146, 0.1337], ["Hf", 0.5873, 0.592, 0.4041], ["O", 0.5992, 0.0678, 0.9096], ["O", 0.5882, 0.1095, 0.6898], ["O", 0.4845, 0.6532, 0.9952], ["Hf", 0.043, 0.0727, 0.9819], ["O", 0.2459, 0.6546, 0.0164], ["O", 0.0596, 0.9289, 0.3913], ["O", 0.4127, 0.2376, 0.8968], ["Hf", 0.5649, 0.2673, 0.8009], ["Hf", 0.3718, 0.5316, 0.918], ["Y", 0.8298, 0.5703, 0.6055], ["Hf", 0.2261, 0.8179, 0.8923], ["O", 0.5468, 0.4672, 0.8513], ["O", 0.9479, 0.9995, 0.6094], ["Hf", 0.3143, 0.6294, 0.1911], ["O", 0.8196, 0.2163, 0.5519], ["O", 0.6391, 0.8295, 0.9337], ["O", 0.4939, 0.315, 0.6426], ["O", 0.0508, 0.1852, 0.8004], ["O", 0.9132, 0.4846, 0.4445], ["Y", 0.0178, 0.8374, 0.1857], ["Y", 0.4119, 0.0699, 0.0375], ["O", 0.1375, 0.9122, 0.7602], ["O", 0.9683, 0.2419, 0.025], ["O", 0.3407, 0.4424, 0.0742], ["O", 0.7153, 0.6185, 0.0329], ["O", 0.9581, 0.4071, 0.2332], ["O", 0.7317, 0.1326, 0.1061], ["Hf", 0.3494, 0.4176, 0.5817], ["Y", 0.938, 0.842, 0.7427], ["Hf", 0.7221, 0.3239, 0.4405], ["O", 0.9848, 0.6246, 0.1345], ["O", 0.2833, 0.0352, 0.447], ["O", 0.2024, 0.5065, 0.2673], ["O", 0.8019, 0.6579, 0.7996], ["O", 0.7279, 0.9092, 0.6947], ["O", 0.2047, 0.2812, 0.2138], ["O", 0.7583, 0.2749, 0.8252], ["O", 0.4393, 0.7628, 0.2137], ["O", 0.1217, 0.4004, 0.8956], ["O", 0.2731, 0.1951, 0.6638], ["Hf", 0.553, 0.9313, 0.7848], ["Hf", 0.5978, 0.7548, 0.1191], ["Hf", 0.9364, 0.3351, 0.8533], ["Y", 0.909, 0.0789, 0.4191], ["O", 0.3835, 0.9158, 0.8928], ["O", 0.8479, 0.8268, 0.0659], ["O", 0.0115, 0.044, 0.1688], ["O", 0.5805, 0.2224, 0.4097], ["O", 0.4373, 0.5677, 0.5497], ["O", 0.687, 0.6836, 0.2626], ["Hf", 0.2344, 0.2554, 0.8323], ["Hf", 0.3736, 0.348, 0.245], ["O", 0.5135, 0.9945, 0.3828], ["Hf", 0.4, 0.7378, 0.6199], ["O", 0.2968, 0.6754, 0.7745], ["Y", 0.7985, 0.102, 0.7114], ["Y", 0.1459, 0.0523, 0.6031], ["O", 0.2172, 0.1314, 0.975], ["O", 0.8855, 0.0093, 0.8889], ["O", 0.037, 0.7019, 0.8685], ["O", 0.4521, 0.5172, 0.2843]]}, "run_times": ["r²SCAN and HSE06 on the channel's crystal in our DFT code (8 atoms): 227 s on 16 vCPUs (AMD EPYC).", "melt, quench and vibrations of the glass with PET-MAD, 6 runs (98 atoms): 840 to 2,574 s each on 4 vCPUs (AMD EPYC, Intel Xeon).", "r²SCAN relaxation of the glass in our DFT code, 6 runs (98 atoms): 110 to 1,325 s each on 16 vCPUs (AMD EPYC, Intel Xeon).", "levels of the glass in our DFT code, once with HSE06 and twice with dielectric-dependent PBE0, 6 runs (98 atoms): 412 to 1,794 s each on 16 vCPUs (AMD EPYC, Intel Xeon).", "melt and quench of the insulator on the channel with PET-MAD, 10 runs (216 atoms): 558 to 993 s each on 16 vCPUs (AMD EPYC, Intel Xeon).", "r²SCAN relaxation of the stack in our DFT code, 10 runs (216 atoms): 238 to 813 s each on 16 vCPUs (AMD EPYC, Intel Xeon)."]}